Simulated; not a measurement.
{"series": "Selective deposition: a molecule's loss from a layer of each inhibitor on a disordered RuO₂ layer on Ru(0001), with 3.8 OH per nm² (a model of ruthenium's native oxide), by heat", "what_changes": "the inhibitor", "about": "These values are gathered from the members' own records, and the series may have further members that aren't given here. A pair of members is compared in the methods that have both. The methods disagree on it if two put it in opposite orders, each by more than any stated margin, and it's otherwise too close to tell if one is within that margin. Signs are counted likewise. A percentage is null where the mean size is within the margin. Agreement between methods doesn't show that they're right.", "quantities": [{"quantity": "the energy of the fastest reaction's top, from the reactants, in eV", "methods_and_checks": ["Each member is the first loss from one small, full layer, of a molecule from its better-held half (or of the nearest pairs, for a disulfide). A molecule's going back as it came is left out of the losses by heat. Which sorts were searched depends on what lies near those molecules, such as a proton of the face's, so a difference between members may be their packings' doing. A lower path, or another reaction altogether, may exist. Plane-wave PAW DFT on slabs in the DFT code. Learned potentials proposed the structures, r²SCAN+rVV10 converged them, and any other method is a single point on those. Energies have no zero-point terms. The fastest of the searched reactions is taken for each member, by transition-state theory at 250 °C and 10 Pa, so its sort can change along the series. No rate can exceed the gas's collisions with a site. A star marks what is bound to the surface, and an amorphous face is one small patch, whose sites may not be typical. A product can fall back until its by-product leaves, or until a further step uses it up, which is assumed to take a second. An H atom that splits off an arriving molecule on a metal is assumed not to return. This method's transition states missed our check against measurements: r²SCAN+rVV10 put 18 of 19, mostly of small molecules on silicon and metals, lower against the gas than experiments do, and was off by 0.38 eV on average (76% of their mean size, or 3.7 decades in a rate at 250 °C), and rev-vdW-DF2 by 0.30 eV (59%). A second check judged r²SCAN+rVV10's mean errors by pass marks that we fixed beforehand. Its measurements are mostly of small molecules, and its desorptions mostly of weakly bound ones, near 200 K. The 55 free-energy barriers to desorption from metals were 22% off, mostly too high, which passes, but is no better than guessing one value for all (rev-vdW-DF2 was 30% off, mostly too low, and misses). Without Au and Ag r²SCAN+rVV10's error is 32%, which would miss. The 31 on bare oxides and graphite were 18% off, which passes (rev-vdW-DF2 was 29% off, and misses). The 20 prefactors of desorption were 1.5 decades off, mostly too high, which only just passes, but is no better than guessing one value for all. The 16 free-energy barriers to a first reaction on metals were 26% off, mostly too low, which misses (rev-vdW-DF2 was 26% off, mostly too low, and misses). The 14 free-energy barriers to a layer's decomposition on metals were 51% off, mostly too high, which misses, and is no better than guessing one value for all (rev-vdW-DF2 was 50% off, and misses). The worst was four times too high, in a perfect layer that left its fragments no free site, and 3 more layers gave no value. The 10 chances that a precursor reacts at a collision were 4.2 decades off, too high in 8, which misses, and is no better than guessing one value for all (rev-vdW-DF2 was 4.0 decades off, too high in 8, and misses). About half of those references are our estimates from the dose that saturates a face, whereas the calculation is for its best site. The 12 chances that H₂ or CH₄ reacts at a collision with a metal were 1.6 decades off, too high in 12, which passes (rev-vdW-DF2 was 1.0 decades off, too high in 10, and passes). The 43 full layers' densities were 27% off, which misses. On metals the outcome was right for 42 of 43 molecules that react on heating, and 18 of 27 that leave whole, which misses. Another 5 of its slowest cases hadn't ended. No rate was checked for a precursor of Mo, Ru or Hf, on a native oxide, or for any precursor on a layer. These are calculated steps on ideal slabs, and no forecast of whether or where a film grows, even where the methods agree. A rule that we built on such steps called 22 of 50 published cases of selective deposition rightly (44%), where always saying “no selectivity” gets 25."], "members": [{"member": "AcOH [acetic acid]", "note": "C₂H₃O₂* → CH₃* + CO₂. A stretch of its way has no located saddle, and a higher one may lie there. Another reaction is quicker, but mostly turns back (C₂H₃O₂* → C₂H₃O* + O*). The layer is crowded, in that its weakest molecule gains 0.8 eV less than a lone one in r²SCAN+rVV10. Any one molecule's loss can relieve that, so a fast loss may only thin the layer. In C₂H₃O₂* → C₂H₃O* + O* nothing was followed to the gas. Its products lie where the path ended, which may be far above their lowest places. So the molecule may decompose nearly as fast as it crosses that top. An acid's layer on a metal may also decompose by C–H scission, which wasn't searched, and so may go far sooner than this.", "r²SCAN+rVV10": 2.25, "rev-vdW-DF2": 1.94, "optB88-vdW": 1.91}, {"member": "BuPO₃H₂ [butylphosphonic acid]", "note": "C₄H₁₀O₃P* → C₄H₁₀O₂P* + O*. In C₄H₁₀O₃P* → C₄H₁₀O₂P* + O* nothing was followed to the gas. Its products lie where the path ended, which may be far above their lowest places. So the molecule may decompose nearly as fast as it crosses that top. In PC₄H₉O₃* → C₄H₉* + PO₃* nothing was followed to the gas. Its products lie where the path ended, which may be far above their lowest places. So the molecule may decompose nearly as fast as it crosses that top. An acid's layer on a metal may also decompose by C–H scission, which wasn't searched, and so may go far sooner than this.", "r²SCAN+rVV10": 2.65, "rev-vdW-DF2": 2.3, "optB88-vdW": 2.34}, {"member": "BuSH [butanethiol]", "note": "C₄H₉S* → C₄H₈ + S* + H*. The layer is crowded, in that its weakest molecule gains 0.7 eV less than a lone one in r²SCAN+rVV10. Any one molecule's loss can relieve that, so a fast loss may only thin the layer. In C₄H₉S* → C₄H₉* + S* nothing was followed to the gas. Its products lie where the path ended, which may be far above their lowest places. So the molecule may decompose nearly as fast as it crosses that top.", "r²SCAN+rVV10": 1.6, "rev-vdW-DF2": 1.68, "optB88-vdW": 1.65}, {"member": "EtOH [ethanol]", "note": "C₂H₅O* → C₂H₄O + H*.", "r²SCAN+rVV10": 1.21, "rev-vdW-DF2": 1.2, "optB88-vdW": 1.25}, {"member": "Hacac [acetylacetone (enol)]", "note": "C₅H₇O₂* + H* → Hacac. A stretch of its way has no located saddle, and a higher one may lie there. In r²SCAN+rVV10 its products lie 0.58 eV above that top, which can matter more to its rate. The step C₅H₇O₂* + H* → Hacac uses up a cell's 2 remaining acidic H, so by itself it can take at most 2 of its 4 molecules, and only thins the layer. The layer is crowded, in that its weakest molecule gains 1.1 eV less than a lone one in r²SCAN+rVV10. Any one molecule's loss can relieve that, so a fast loss may only thin the layer.", "r²SCAN+rVV10": 2.3, "rev-vdW-DF2": 2.32, "optB88-vdW": 2.38}, {"member": "SiMe₂(NMe₂)₂ [bis(dimethylamino)dimethylsilane]", "note": "C₄H₁₂NOSi* + H* → C₄H₁₃NOSi. In r²SCAN+rVV10 its products lie 1.88 eV above that top, which can matter more to its rate. The layer is crowded, in that its weakest molecule gains 0.4 eV less than a lone one in r²SCAN+rVV10. Any one molecule's loss can relieve that, so a fast loss may only thin the layer.", "r²SCAN+rVV10": 0.35, "rev-vdW-DF2": 0.41, "optB88-vdW": 0.46}, {"member": "SiMe₃(NMe₂) [(dimethylamino)trimethylsilane]", "note": "C₃H₉OSi* + H* → C₃H₁₀OSi. In r²SCAN+rVV10 its products lie 1.31 eV above that top, which can matter more to its rate. The step C₃H₉OSi* + H* → C₃H₁₀OSi uses up a cell's 2 remaining acidic H, so by itself it can take at most 2 of its 4 molecules, and only thins the layer. The layer is crowded, in that its weakest molecule gains 0.6 eV less than a lone one in r²SCAN+rVV10. Any one molecule's loss can relieve that, so a fast loss may only thin the layer.", "r²SCAN+rVV10": 0.75, "rev-vdW-DF2": 0.61, "optB88-vdW": 0.64}], "agreement": {"margin": 0.03, "all methods": {"on_each_member's_sign": {"agree": 7, "disagree": 0}, "on_each_pair's_order": {"agree": 20, "disagree": 1}}, "rev-vdW-DF2 against r²SCAN+rVV10": {"on_each_member's_sign": {"agree": 7, "disagree": 0}, "on_each_pair's_order": {"agree": 20, "disagree": 0, "too_close_to_tell": 1}, "mean_difference": -0.0929, "mean_absolute_difference_as_percent_of_the_mean_size": 8.7, "mean_absolute_difference_in_changes_between_members_as_percent_of_their_mean_size": 19.8}, "optB88-vdW against r²SCAN+rVV10": {"on_each_member's_sign": {"agree": 7, "disagree": 0}, "on_each_pair's_order": {"agree": 20, "disagree": 1}, "mean_difference": -0.0686, "mean_absolute_difference_as_percent_of_the_mean_size": 9.4, "mean_absolute_difference_in_changes_between_members_as_percent_of_their_mean_size": 20.7}}}, {"quantity": "the fastest reaction's effective free-energy barrier G at 250 °C, in eV, such that its rate for a site is (kT/h) exp(−G/kT)", "methods_and_checks": ["Each member is the first loss from one small, full layer, of a molecule from its better-held half (or of the nearest pairs, for a disulfide). A molecule's going back as it came is left out of the losses by heat. Which sorts were searched depends on what lies near those molecules, such as a proton of the face's, so a difference between members may be their packings' doing. A lower path, or another reaction altogether, may exist. Plane-wave PAW DFT on slabs in the DFT code. Learned potentials proposed the structures, r²SCAN+rVV10 converged them, and any other method is a single point on those. Energies have no zero-point terms. The fastest of the searched reactions is taken for each member, by transition-state theory at 250 °C and 10 Pa, so its sort can change along the series. No rate can exceed the gas's collisions with a site. A star marks what is bound to the surface, and an amorphous face is one small patch, whose sites may not be typical. A product can fall back until its by-product leaves, or until a further step uses it up, which is assumed to take a second. An H atom that splits off an arriving molecule on a metal is assumed not to return. This method's transition states missed our check against measurements: r²SCAN+rVV10 put 18 of 19, mostly of small molecules on silicon and metals, lower against the gas than experiments do, and was off by 0.38 eV on average (76% of their mean size, or 3.7 decades in a rate at 250 °C), and rev-vdW-DF2 by 0.30 eV (59%). A second check judged r²SCAN+rVV10's mean errors by pass marks that we fixed beforehand. Its measurements are mostly of small molecules, and its desorptions mostly of weakly bound ones, near 200 K. The 55 free-energy barriers to desorption from metals were 22% off, mostly too high, which passes, but is no better than guessing one value for all (rev-vdW-DF2 was 30% off, mostly too low, and misses). Without Au and Ag r²SCAN+rVV10's error is 32%, which would miss. The 31 on bare oxides and graphite were 18% off, which passes (rev-vdW-DF2 was 29% off, and misses). The 20 prefactors of desorption were 1.5 decades off, mostly too high, which only just passes, but is no better than guessing one value for all. The 16 free-energy barriers to a first reaction on metals were 26% off, mostly too low, which misses (rev-vdW-DF2 was 26% off, mostly too low, and misses). The 14 free-energy barriers to a layer's decomposition on metals were 51% off, mostly too high, which misses, and is no better than guessing one value for all (rev-vdW-DF2 was 50% off, and misses). The worst was four times too high, in a perfect layer that left its fragments no free site, and 3 more layers gave no value. The 10 chances that a precursor reacts at a collision were 4.2 decades off, too high in 8, which misses, and is no better than guessing one value for all (rev-vdW-DF2 was 4.0 decades off, too high in 8, and misses). About half of those references are our estimates from the dose that saturates a face, whereas the calculation is for its best site. The 12 chances that H₂ or CH₄ reacts at a collision with a metal were 1.6 decades off, too high in 12, which passes (rev-vdW-DF2 was 1.0 decades off, too high in 10, and passes). The 43 full layers' densities were 27% off, which misses. On metals the outcome was right for 42 of 43 molecules that react on heating, and 18 of 27 that leave whole, which misses. Another 5 of its slowest cases hadn't ended. No rate was checked for a precursor of Mo, Ru or Hf, on a native oxide, or for any precursor on a layer. These are calculated steps on ideal slabs, and no forecast of whether or where a film grows, even where the methods agree. A rule that we built on such steps called 22 of 50 published cases of selective deposition rightly (44%), where always saying “no selectivity” gets 25."], "members": [{"member": "AcOH [acetic acid]", "note": "C₂H₃O₂* → CH₃* + CO₂. A stretch of its way has no located saddle, and a higher one may lie there. Another reaction is quicker, but mostly turns back (C₂H₃O₂* → C₂H₃O* + O*). In r²SCAN+rVV10 that rate is 10^-7.7 s⁻¹. The layer is crowded, in that its weakest molecule gains 0.8 eV less than a lone one in r²SCAN+rVV10. Any one molecule's loss can relieve that, so a fast loss may only thin the layer. In C₂H₃O₂* → C₂H₃O* + O* nothing was followed to the gas. Its products lie where the path ended, which may be far above their lowest places. So the molecule may decompose nearly as fast as it crosses that top. An acid's layer on a metal may also decompose by C–H scission, which wasn't searched, and so may go far sooner than this.", "r²SCAN+rVV10": 2.15, "rev-vdW-DF2": 1.85, "optB88-vdW": 1.82}, {"member": "BuPO₃H₂ [butylphosphonic acid]", "note": "C₄H₁₀O₃P* → C₄H₁₀O₂P* + O*. No value is given, since a reaction is crossed far faster than any lasts, so that the rate would rest on what happens next. In C₄H₁₀O₃P* → C₄H₁₀O₂P* + O* nothing was followed to the gas. Its products lie where the path ended, which may be far above their lowest places. So the molecule may decompose nearly as fast as it crosses that top. In PC₄H₉O₃* → C₄H₉* + PO₃* nothing was followed to the gas. Its products lie where the path ended, which may be far above their lowest places. So the molecule may decompose nearly as fast as it crosses that top. An acid's layer on a metal may also decompose by C–H scission, which wasn't searched, and so may go far sooner than this."}, {"member": "BuSH [butanethiol]", "note": "C₄H₉S* → C₄H₈ + S* + H*. In r²SCAN+rVV10 that rate is 10^-0.7 s⁻¹. The layer is crowded, in that its weakest molecule gains 0.7 eV less than a lone one in r²SCAN+rVV10. Any one molecule's loss can relieve that, so a fast loss may only thin the layer. In C₄H₉S* → C₄H₉* + S* nothing was followed to the gas. Its products lie where the path ended, which may be far above their lowest places. So the molecule may decompose nearly as fast as it crosses that top.", "r²SCAN+rVV10": 1.43, "rev-vdW-DF2": 1.5, "optB88-vdW": 1.47}, {"member": "EtOH [ethanol]", "note": "C₂H₅O* → C₂H₄O + H*. In r²SCAN+rVV10 that rate is 10^2.9 s⁻¹.", "r²SCAN+rVV10": 1.06, "rev-vdW-DF2": 1.04, "optB88-vdW": 1.09}, {"member": "Hacac [acetylacetone (enol)]", "note": "C₅H₇O₂* + H* → Hacac. A stretch of its way has no located saddle, and a higher one may lie there. In r²SCAN+rVV10 its products lie 0.58 eV above that top, which can matter more to its rate. In r²SCAN+rVV10 that rate is 10^-7.1 s⁻¹. The step C₅H₇O₂* + H* → Hacac uses up a cell's 2 remaining acidic H, so by itself it can take at most 2 of its 4 molecules, and only thins the layer. The layer is crowded, in that its weakest molecule gains 1.1 eV less than a lone one in r²SCAN+rVV10. Any one molecule's loss can relieve that, so a fast loss may only thin the layer.", "r²SCAN+rVV10": 2.09, "rev-vdW-DF2": 2.07, "optB88-vdW": 2.18}, {"member": "SiMe₂(NMe₂)₂ [bis(dimethylamino)dimethylsilane]", "note": "C₄H₁₂NOSi* + H* → C₄H₁₃NOSi. In r²SCAN+rVV10 its products lie 1.88 eV above that top, which can matter more to its rate. In r²SCAN+rVV10 that rate is 10^-0.6 s⁻¹. The layer is crowded, in that its weakest molecule gains 0.4 eV less than a lone one in r²SCAN+rVV10. Any one molecule's loss can relieve that, so a fast loss may only thin the layer.", "r²SCAN+rVV10": 1.41, "rev-vdW-DF2": 0.95, "optB88-vdW": 1.29}, {"member": "SiMe₃(NMe₂) [(dimethylamino)trimethylsilane]", "note": "C₃H₉OSi* + H* → C₃H₁₀OSi. In r²SCAN+rVV10 its products lie 1.31 eV above that top, which can matter more to its rate. In r²SCAN+rVV10 that rate is 10^0.4 s⁻¹. The step C₃H₉OSi* + H* → C₃H₁₀OSi uses up a cell's 2 remaining acidic H, so by itself it can take at most 2 of its 4 molecules, and only thins the layer. The layer is crowded, in that its weakest molecule gains 0.6 eV less than a lone one in r²SCAN+rVV10. Any one molecule's loss can relieve that, so a fast loss may only thin the layer.", "r²SCAN+rVV10": 1.31, "rev-vdW-DF2": 0.84, "optB88-vdW": 1.13}], "agreement": {"margin": 0.05, "all methods": {"on_each_member's_sign": {"agree": 6, "disagree": 0}, "on_each_pair's_order": {"agree": 11, "disagree": 3, "too_close_to_tell": 1}}, "rev-vdW-DF2 against r²SCAN+rVV10": {"on_each_member's_sign": {"agree": 6, "disagree": 0}, "on_each_pair's_order": {"agree": 11, "disagree": 3, "too_close_to_tell": 1}, "mean_difference": -0.2, "mean_absolute_difference_as_percent_of_the_mean_size": 14.2, "mean_absolute_difference_in_changes_between_members_as_percent_of_their_mean_size": 55.1}, "optB88-vdW against r²SCAN+rVV10": {"on_each_member's_sign": {"agree": 6, "disagree": 0}, "on_each_pair's_order": {"agree": 12, "disagree": 1, "too_close_to_tell": 2}, "mean_difference": -0.0783, "mean_absolute_difference_as_percent_of_the_mean_size": 8.4, "mean_absolute_difference_in_changes_between_members_as_percent_of_their_mean_size": 37.3}}}]}